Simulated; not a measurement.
{"formula": "YPu2I6", "space_group": "C2/m", "property": "relaxed structure and formation energy", "method": {"name": "r²SCAN+rVV10", "program": "dft", "known_error": "On compounds of Pa to Cm in our tests, with or without rVV10, it missed over 50 measured formation enthalpies by 0.07 to 0.08 eV per atom and 147 volumes by 2.2% on average."}, "notes": ["A learned potential took the relaxation's first steps, and DFT finished it. No distortion of lower symmetry was looked for, except any that an order of spins or orbitals brings, so the crystal may be unstable against one.", "The values with spin–orbit coupling rest on a further run, with no atom moved and the spins started along c. All the others leave it out. With Pa to Cm we haven't tested the coupling's effect on the formation energy against measurement, and it can differ much between functionals and between programs.", "The hull is built from a list of measured and predicted phases of these elements, in the same method. Most of those were relaxed by a learned potential and then loosely by DFT, which in a few left the potential's cell as it was.", "In our tests the cohesive energies of 22 transition metals missed by 0.4 eV per atom on average, and a compound carries its elements' errors in proportion.", "In our tests the cohesive energies of Th to Cm missed by up to 1 eV per atom.", "The density takes Pu's mass number as 244.", "The states at the Fermi level are averaged over about 0.1 eV.", "A label such as I1 counts that element's sites, in the structure's order.", "Our list of phases has no other structure of this formula, so none was compared.", "A partly filled 5f shell has several states in r²SCAN, and a calculation can end in one that is up to 0.1 eV per atom above the lowest, with another gap and another ranking of the magnetic orders. In our tests, r²SCAN's volumes for metals with moments on plutonium ran from 6% too small to 10% too large.", "The moments on plutonium are the spins alone, without the orbital moment, which opposes the spin and is usually as large or larger. The real moments on plutonium, and their order, may be quite different, and in many such metals they vanish. With five 5f electrons plutonium's real moment is about 1 μB at most, and with six it is zero, so a larger spin here doesn't mean a larger real moment.", "Plutonium has no stable isotope, so this crystal is radioactive.", "DFT can miss strong correlation in the 5f bands of plutonium, so the real states at the Fermi level may be quite different.", "Without a U, r²SCAN+rVV10 can turn an insulating oxide or halide with moments into a metal.", "r²SCAN+rVV10 can give a metal moments that are too large, or that the real one lacks, and can choose the wrong order."], "caution": "Some of these results are doubtful; see the notes after them.", "values": {"formation_energy_eV_per_atom": -1.402, "energy_above_hull_meV_per_atom": 29, "cohesive_energy_eV_per_atom": 3.68, "band_gap_eV": 0.0, "states_at_fermi_level_per_eV_per_atom": 0.69, "unenhanced_sommerfeld_coefficient_mJ_per_K2_per_mol_of_atoms": 1.64, "density_g_per_cm3": 6.52, "volume_Å3_per_atom": 37.88, "magnetic_order": "ferromagnetic", "kind_of_order_is_decided_in_this_method": false, "net_moment_μB_per_formula_unit": 12.5, "formation_energy_with_spin_orbit_eV_per_atom": -1.343, "band_gap_with_spin_orbit_eV": 0.0, "states_at_fermi_level_with_spin_orbit_per_eV_per_atom": 0.71, "dimensions_of_bonding": 2, "is_polar": false, "nearest_neighbours_Å": {"Y–I": 3.04, "Pu–I": 3.16}, "neighbours": {"Y": "6 I (2 at 3.04 and 4 at 3.07 Å) [YI₆ octahedron, angles 85 to 95°]", "Pu": "6 I at 3.16 to 3.29 Å and 2 Pu at 3.68 Å [PuI₆ octahedron, angles 80 to 109°]", "I1": "1 Y at 3.04 Å and 2 Pu at 3.22 Å", "I2": "3 Pu (1 at 3.16 and 2 at 3.17 Å)", "I3": "2 Y at 3.07 Å and 1 Pu at 3.29 Å"}, "lowest_mixture_of_other_formulas": [{"formula": "PuI2", "space_group": "I4/mmm", "share_of_atoms": 0.667, "formation_energy_eV_per_atom": -1.401, "structure_is_by_analogy": true}, {"formula": "YI2", "space_group": "R3m", "share_of_atoms": 0.333, "formation_energy_eV_per_atom": -1.493, "structure_is_from": "Alexandria"}], "energy_above_that_mixture_meV_per_atom": 29}, "structure": {"cell": {"a": 16.702, "b": 4.134, "c": 10.455, "beta": 109.19}, "sites": [["Y", "2a", 0, 0, 0], ["Pu", "4i", 0.317, 0, 0.6399], ["I", "4i", 0.0272, 0, 0.3024], ["I", "4i", 0.3227, 0, 0.3407], ["I", "4i", 0.3595, 0, 0.9705]], "relaxed_in": "r²SCAN+rVV10", "before_relaxation": {"source": "a calculated one from the Alexandria database", "space_group": "C2/m", "cell": {"a": 17.306, "b": 4.264, "c": 10.854, "beta": 111.4}, "sites": [["Y", "2a", 0, 0, 0], ["Pu", "4i", 0.3301, 0, 0.661], ["I", "4i", 0.0259, 0, 0.2961], ["I", "4i", 0.3089, 0, 0.3599], ["I", "4i", 0.3646, 0, 0.9719]]}}, "notes_on_the_results": {"notes": ["Through its 6 I, Y shares edges with 2 Y and 4 Pu. Through its 6 I, Pu shares edges with 2 Y and 4 Pu.", "The strongest bonds, judged by their lengths, form layers, and the shortest contact between those is I–I at 4.11 Å.", "The formation energy is relative to hcp Y (ferromagnetic in r²SCAN+rVV10, unlike the real metal; the moments lower that metal by about 40 meV per Y atom), distorted δ-Pu (not its usual form, antiferromagnetic in r²SCAN+rVV10, unlike the real metal) and solid I₂.", "The magnetic order is undecided, since the lowest states are too close to rank with confidence."]}, "run_times": {"relaxation_and_ground_state": ["The learned potential PET-OMat, first guess at the structure, which DFT may not use (9 atoms): 10 s on 4 vCPUs (Intel Xeon).", "r²SCAN+rVV10 single point (9 atoms, 36 k-points, spin-polarised): 1.9 min on 4 vCPUs (Intel Xeon).", "r²SCAN+rVV10 single point, 16 runs (spin-polarised, light settings): from 16 s (9 atoms, 96 k-points) to 8.3 min (36 atoms, 36 k-points) on 16 vCPUs, summing to 33 min.", "r²SCAN+rVV10 relaxation, 4 runs (spin-polarised): from 2.4 min (9 atoms, 288 k-points, 4 steps) to 13 min (9 atoms, 108 k-points, 14 steps) on 16 vCPUs, summing to 28 min.", "r²SCAN+rVV10 single point with band energies (9 atoms, 288 k-points, bands at 225 k-points, spin-polarised): 6.5 min on 16 vCPUs (Intel Xeon).", "r²SCAN+rVV10 single point with density of states (9 atoms, 60 k-points, 480-point k-mesh for the density of states, spin-polarised): 78 s on 16 vCPUs (Intel Xeon).", "r²SCAN+rVV10+SOC single point with density of states (9 atoms, 60 k-points, 480-point k-mesh for the density of states): 14 min on 16 vCPUs (Intel Xeon).", "Together these used 22 vCPU-hours."]}}